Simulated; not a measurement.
{"formula": "FeV4O12", "space_group": "P1", "property": "electric field gradients and quadrupole couplings", "method": {"name": "r²SCAN+U (U = 2.5 eV on Fe and 1 eV on V)", "program": "dft", "known_error": "In our tests on 74 crystals, none a known magnet or with a U, 83 quadrupole couplings lay typically 10% from the measured ones, but small ones can be far off, and in four salts with nearly degenerate d orbitals Fe's Mössbauer splittings were mostly 1.6 to 3 times too large."}, "notes": ["The gradients are for atoms at rest. Vzz is the tensor's principal value of largest size. A coupling is the size of eQVzz/h, for the isotope's tabulated quadrupole moment Q (Stone, IAEA, INDC(NDS)-0833, 2021). A site's number counts its element's sites in the structure's order.", "The gradients are those of the magnetic state, whose order, uneven filling of the orbitals or slight distortion can give a site a gradient or an asymmetry that the structure's symmetry forbids. Where it makes a site's atoms differ, the largest is given. An NQR line leaves out the hyperfine field of that order, which would split it.", "The remaining notes are on the crystal's structure and ground state.", "In our tests on oxides, the gap in r²SCAN with a U missed measured ones by 0.5 eV on average, and was about as often too wide as too narrow.", "r²SCAN+U can choose the wrong magnetic order, or give one to a crystal that really has none."], "caution": "Some of these results are doubtful; see the notes after them.", "structure": {"cell": {"a": 5.927, "b": 6.534, "c": 6.575, "alpha": 78.11, "beta": 75.57, "gamma": 76.08}, "sites": [["Fe", "1a", 0, 0, 0], ["V", "1a", 0.053, 0.8396, 0.5366], ["V", "1a", 0.5251, 0.226, 0.3172], ["V", "1a", 0.5278, 0.7232, 0.7177], ["V", "1a", 0.9995, 0.4389, 0.1576], ["O", "1a", 0.0562, 0.2962, 0.9624], ["O", "1a", 0.0801, 0.9626, 0.286], ["O", "1a", 0.2315, 0.367, 0.2997], ["O", "1a", 0.3305, 0.6784, 0.5772], ["O", "1a", 0.372, 0.908, 0.8955], ["O", "1a", 0.5096, 0.0461, 0.5347], ["O", "1a", 0.5302, 0.5323, 0.9159], ["O", "1a", 0.6615, 0.0939, 0.1144], ["O", "1a", 0.7244, 0.3897, 0.3214], ["O", "1a", 0.8369, 0.684, 0.5868], ["O", "1a", 0.9739, 0.0185, 0.7018], ["O", "1a", 0.9747, 0.6964, 0.0521]], "relaxed_in": "r²SCAN+U (U = 2.5 eV on Fe and 1 eV on V)", "starting_structure": "a calculated one from the Alexandria database"}, "values": {"sites": {"Fe": {"Vzz_1e21_V_per_m2": 2.24, "asymmetry": 0.77}, "V1": {"Vzz_1e21_V_per_m2": -2.9, "asymmetry": 0.58, "Vzz_axis": "along c", "isotope": "51V", "quadrupole_coupling_size_MHz": 3.64, "highest_NQR_line_MHz": 0.753}, "V2": {"Vzz_1e21_V_per_m2": 3.12, "asymmetry": 0.62, "Vzz_axis": "at 88° to its shortest bond (to O)", "isotope": "51V", "quadrupole_coupling_size_MHz": 3.93, "highest_NQR_line_MHz": 0.808}, "V3": {"Vzz_1e21_V_per_m2": 6.03, "asymmetry": 0.65, "Vzz_axis": "at 77° to its shortest bond (to O)", "isotope": "51V", "quadrupole_coupling_size_MHz": 7.59, "highest_NQR_line_MHz": 1.55}, "V4": {"Vzz_1e21_V_per_m2": -2.42, "asymmetry": 0.84, "Vzz_axis": "at 43° to its shortest bond (to O)", "isotope": "51V", "quadrupole_coupling_size_MHz": 3.04, "highest_NQR_line_MHz": 0.603}, "O1": {"Vzz_1e21_V_per_m2": 3.35, "asymmetry": 0.71, "isotope": "17O", "quadrupole_coupling_size_MHz": 2.07, "highest_NQR_line_MHz": 0.575}, "O2": {"Vzz_1e21_V_per_m2": 3.79, "asymmetry": 0.65, "isotope": "17O", "quadrupole_coupling_size_MHz": 2.35, "highest_NQR_line_MHz": 0.658}, "O3": {"Vzz_1e21_V_per_m2": 4.31, "asymmetry": 0.19, "isotope": "17O", "quadrupole_coupling_size_MHz": 2.67, "highest_NQR_line_MHz": 0.795}, "O4": {"Vzz_1e21_V_per_m2": 3.95, "asymmetry": 0.87, "isotope": "17O", "quadrupole_coupling_size_MHz": 2.45, "highest_NQR_line_MHz": 0.66}, "O5": {"Vzz_1e21_V_per_m2": 16.1, "asymmetry": 0.43, "isotope": "17O", "quadrupole_coupling_size_MHz": 9.99, "highest_NQR_line_MHz": 2.9}, "O6": {"Vzz_1e21_V_per_m2": 3.62, "asymmetry": 0.51, "isotope": "17O", "quadrupole_coupling_size_MHz": 2.24, "highest_NQR_line_MHz": 0.643}, "O7": {"Vzz_1e21_V_per_m2": 6.59, "asymmetry": 0.3, "isotope": "17O", "quadrupole_coupling_size_MHz": 4.08, "highest_NQR_line_MHz": 1.2}, "O8": {"Vzz_1e21_V_per_m2": -3.94, "asymmetry": 0.96, "isotope": "17O", "quadrupole_coupling_size_MHz": 2.44, "highest_NQR_line_MHz": 0.649}, "O9": {"Vzz_1e21_V_per_m2": 4.0, "asymmetry": 0.22, "isotope": "17O", "quadrupole_coupling_size_MHz": 2.48, "highest_NQR_line_MHz": 0.736}, "O10": {"Vzz_1e21_V_per_m2": 3.81, "asymmetry": 0.85, "isotope": "17O", "quadrupole_coupling_size_MHz": 2.36, "highest_NQR_line_MHz": 0.639}, "O11": {"Vzz_1e21_V_per_m2": 3.48, "asymmetry": 0.76, "isotope": "17O", "quadrupole_coupling_size_MHz": 2.15, "highest_NQR_line_MHz": 0.593}, "O12": {"Vzz_1e21_V_per_m2": 4.17, "asymmetry": 0.55, "isotope": "17O", "quadrupole_coupling_size_MHz": 2.58, "highest_NQR_line_MHz": 0.736}}}, "ground_state": {"method": "r²SCAN+U", "program": "dft", "energy_above_hull_meV_per_atom": 107, "magnetic_order": "antiferromagnetic", "kind_of_order_is_decided_in_this_method": false}, "notes_on_the_results": {"notes": ["By Löwdin's projections, V1's d orbitals hold 3.21 electrons, and dxy + dx²−y² − (dxz + dyz)/2 − dz² is −0.15, with z along the axis of Vzz; V2's d orbitals hold 3.20 electrons, and dxy + dx²−y² − (dxz + dyz)/2 − dz² is +0.10, with z along the axis of Vzz; V3's d orbitals hold 3.20 electrons, and dxy + dx²−y² − (dxz + dyz)/2 − dz² is +0.15, with z along the axis of Vzz. These counts move charge from anions to cations, so they compare only between sites with like neighbours, and to about 0.03 electron. A positive imbalance makes Vzz more positive, but uneven p orbitals, which aren't counted, often outweigh it.", "Where the asymmetry is near 1, Vzz's sign and axis say little.", "The remaining notes are on the crystal's structure and ground state.", "The crystal's relaxation began in space group C2 with 17 atoms in the primitive cell, and didn't keep that symmetry."]}, "run_times": {"this_property": ["r²SCAN+U single point with electric field gradients (34 atoms, 192 k-points, spin-polarised): 11 min on 16 vCPUs (AMD EPYC).", "r²SCAN+U single point (34 atoms, 192 k-points, spin-polarised): 10 min on 16 vCPUs (AMD EPYC).", "Together these used 5.5 vCPU-hours."]}}